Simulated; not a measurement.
{"formula": "MnRh6Cu", "space_group": "P4/mmm", "property": "electric field gradients and quadrupole couplings", "method": {"name": "r²SCAN", "program": "dft", "known_error": "In our tests on 74 crystals, none a known magnet or with a U, 83 quadrupole couplings lay typically 10% from the measured ones, but small ones can be far off, and in four salts with nearly degenerate d orbitals Fe's Mössbauer splittings were mostly 1.6 to 3 times too large."}, "notes": ["The gradients are for atoms at rest. Vzz is the tensor's principal value of largest size. A coupling is the size of eQVzz/h, for the isotope's tabulated quadrupole moment Q (Stone, IAEA, INDC(NDS)-0833, 2021). A site's number counts its element's sites in the structure's order.", "The gradients are those of the magnetic state, whose order, uneven filling of the orbitals or slight distortion can give a site a gradient or an asymmetry that the structure's symmetry forbids. Where it makes a site's atoms differ, the largest is given. An NQR line leaves out the hyperfine field of that order, which would split it.", "The remaining notes are on the crystal's structure and ground state.", "r²SCAN can give a metal moments that are too large, or that the real one lacks, and can choose the wrong order."], "caution": "Some of these results are doubtful; see the notes after them.", "structure": {"cell": {"a": 3.784, "c": 7.538}, "sites": [["Mn", "1a", 0, 0, 0], ["Rh", "1c", 0.5, 0.5, 0], ["Rh", "1d", 0.5, 0.5, 0.5], ["Rh", "4i", 0, 0.5, 0.2509], ["Cu", "1b", 0, 0, 0.5]], "relaxed_in": "r²SCAN", "starting_structure": "a calculated one from the Alexandria database"}, "values": {"sites": {"Mn": {"Vzz_1e21_V_per_m2": -0.16, "asymmetry": 0.0, "isotope": "55Mn", "quadrupole_coupling_size_MHz": 1.3, "highest_NQR_line_MHz": 0.389}, "Rh1": {"Vzz_1e21_V_per_m2": -0.58, "asymmetry": 0.0}, "Rh2": {"Vzz_1e21_V_per_m2": 2.15, "asymmetry": 0.0}, "Rh3": {"Vzz_1e21_V_per_m2": 0.66, "asymmetry": 0.18}, "Cu": {"Vzz_1e21_V_per_m2": 0.14, "asymmetry": 0.0, "Vzz_axis": "along c", "isotope": "63Cu", "quadrupole_coupling_size_MHz": 0.754, "highest_NQR_line_MHz": 0.377}}}, "ground_state": {"method": "r²SCAN", "program": "dft", "energy_above_hull_meV_per_atom": 61, "magnetic_order": "antiferromagnetic"}, "notes_on_the_results": {"notes": ["At Cu, a coarser mesh of k-points changes the gradient by 16%.", "By Löwdin's projections, Cu's d orbitals hold 9.69 electrons, and dxy + dx²−y² − (dxz + dyz)/2 − dz² is 0.00, with z along the axis of Vzz. These counts move charge from anions to cations, so they compare only between sites with like neighbours, and to about 0.03 electron. A positive imbalance makes Vzz more positive, but uneven p orbitals, which aren't counted, often outweigh it.", "At Mn, Rh1, Rh2 and Rh3, a coarser mesh of k-points may change the gradient by up to a quarter, or by 0.04 × 10²¹ V/m² where it is small."]}, "run_times": {"this_property": ["r²SCAN single point with electric field gradients, 2 runs (16 atoms, spin-polarised): 26 s (392 k-points) and 38 s (864 k-points) on 16 vCPUs (AMD EPYC).", "r²SCAN single point (16 atoms, 392 k-points, spin-polarised): 27 s on 16 vCPUs (AMD EPYC).", "Together these used 24 vCPU-minutes."]}}